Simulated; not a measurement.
{"formula": "Rb2Na2CeS4", "space_group": "C2/m", "property": "band gap", "method": {"name": "HSE06, without phonons or spin–orbit coupling, but for the values that name the coupling", "program": "dft", "known_error": "In our three tests on gaps that end in an empty f level, HSE06 without spin–orbit coupling lay 0 to 1.1 eV above the measured optical gap."}, "notes": ["HSE06's band edges were sought on its k-mesh, at points where the ground state's bands lie at or near their edges, and where its own levels pointed to a narrower gap. So a place that symmetry doesn't fix is usually taken from those bands, and is only rough.", "The change that spin–orbit coupling makes to the gap is from HSE06 made self-consistent with it.", "Coordinates of k are in the reciprocal axes of the conventional cell.", "The remaining notes are on the crystal's structure and ground state.", "r²SCAN leaves the 4f electron of trivalent Ce at the Fermi level, which can make an insulator a metal. A partly filled 4f shell has several states in r²SCAN, and a calculation can end in one that is up to 0.1 eV per atom above the lowest."], "caution": "The crystal's structure or ground state is in some doubt; see the notes after the results.", "structure": {"cell": {"a": 15.734, "b": 4.289, "c": 7.794, "beta": 111.44}, "sites": [["Rb", "4i", 0.1371, 0, 0.555], ["Na", "4i", 0.32, 0, 0.0244], ["Ce", "2a", 0, 0, 0], ["S", "4i", 0.187, 0, 0.1767], ["S", "4i", 0.4951, 0, 0.229]], "relaxed_in": "r²SCAN+rVV10", "starting_structure": "a calculated one from the Alexandria database"}, "values": {"band_gap_eV": 2.14, "gap_type": "indirect", "valence_top_at": "zone-boundary point k = (1, 0, 0)", "conduction_bottom_at": "zone-boundary point k = (0.5, 0.5, −0.5)", "least_direct_gap_eV": 2.31, "least_direct_gap_at": "near k = (0, 0.5, 0.5)", "band_gap_with_spin_orbit_eV": 2.06, "least_direct_gap_with_spin_orbit_eV": 2.22}, "ground_state": {"method": "r²SCAN+rVV10", "program": "dft", "energy_above_hull_meV_per_atom": 61, "band_gap_eV": 1.29, "magnetic_order": "none"}, "notes_on_the_results": {"notes": ["The remaining notes are on the crystal's structure and ground state.", "Its Ce comes out tetravalent, with no moment, which is doubtful in a compound without N, O, F or Cl: in our tests Ce was trivalent in all 30 such compounds that had a gap and a measured structure, though most of their formulas ask for that. So the real crystal, if it exists, may have moments on Ce, and then a narrower gap or none, whatever the method's usual error."]}, "run_times": {"this_property": ["HSE06 single point with band energies, 2 runs (9 atoms): 1.8 min (30 k-points, bands at 7 k-points) and 6.2 min (80 k-points, bands at 6 k-points) on 16 vCPUs (Intel Xeon).", "r²SCAN+SOC single point with band energies (9 atoms, 24 k-points, with a search for the band edges over many further k-points): 10 s on 16 vCPUs (Intel Xeon).", "HSE06+SOC single point with band energies (9 atoms, 30 k-points, bands at 3 k-points): 5.5 min on 16 vCPUs (Intel Xeon).", "r²SCAN single point, 2 runs (9 atoms): 9 s (48 k-points) and 16 s (160 k-points) on 4 vCPUs (Intel Xeon).", "r²SCAN single point with band energies, 2 runs (9 atoms, 48 k-points): 11 s (bands at 10 k-points) and 20 s (bands at 88 k-points) on 4 vCPUs (Intel Xeon).", "Together these used 3.7 vCPU-hours."]}}